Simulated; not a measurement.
{"material": "amorphous SiO₂/largely crystalline HfO₂ with an oxide layer of 75% V and 25% Sn", "family": "dipole layers between amorphous silica and largely crystalline hafnia", "design": {"dopant": "Sn", "codopant": "V", "share": 75}, "added_cations_1e14_per_cm2": {"Sn": 1.81, "V": 5.44}, "method": "Learned potentials made this structure. NEP89 quenched the two films, and PET-MAD relaxed them, and then, with every mass set to 25 u, melted the middle of the stack at 5000 K, held it at 3200 K for 4.5 ps, cooled it to 1400 K in 9 ps and then to 100 K, and relaxed it. r²SCAN at 500 eV (PAW, Γ point, dipole correction) then relaxed it for up to 12 steps, towards 0.12 eV/Å. Atoms tagged 0 stayed where the potentials put them, and those tagged 2 moved as one body. The undoped stacks' and crystalline oxides' values were calculated beforehand in the DFT code, with the same PAW files. A threshold shift is the vacuum step of a blank, which is the same stack with a layer of HfO₂, less this stack's.", "check_against_measurements": "This method missed its check: for six elements, differences between mean shifts were 0.32 V off, where 0.25 was allowed and predicting no change gives 0.44. That supports a large change's direction, and not its size. The other quantities are unchecked. No measured shift was compared for Sn. No measured shift was compared for V.", "limits": "There is no silicon channel, gate metal or fixed charge, and the layer was put at the interface by hand. The potentials have no explicit long-range electrostatics. PET-MAD's energies favour large dipoles more than r²SCAN's do, so it probably exaggerates differences between layers. The slab's free faces can set its gap. The melt's height is fixed by an assumed volume for each oxide, which the added thickness mostly repeats.", "note": "This is one small glass. Its step scatters from glass to glass by 0.6 to 1.2 V, depending on the layer, so only the mean of many is a prediction. A state's shares are as the DFT code divides it among the atoms, and another division would give other shares.", "zero_of_the_shifts": "The blank only adds HfO₂ to HfO₂, which should shift nothing, yet its vacuum step lies 0.26 ± 0.05 V from that of the stack with no layer, for an unknown cause. So the zero of these shifts is unsure by about that much, and those from the blank were mostly more negative than the measured ones. This layer's mean shift is negative from the blank and positive from the stack with no layer, so the calculation doesn't show which way it moves a threshold.", "threshold_shift_of_all_cells_V": {"mean": -0.144, "standard_error": 0.078, "cells": 119, "mean_from_the_stack_with_no_layer": 0.134}, "r2SCAN": {"vacuum_step_hafnia_less_silica_eV": -1.487, "slab_gap_eV": 1.93, "highest_filled_state_shares": {"Si": 0.0, "O": 0.95, "Hf": 0.05, "V": 0.0, "Sn": 0.0}, "lowest_empty_state_shares": {"Si": 0.0, "O": 0.28, "Hf": 0.03, "V": 0.65, "Sn": 0.03}, "threshold_shift_V": 0.114, "largest_force_left_eV_per_angstrom": 1.244, "dopants": {"Sn": {"effective_coordination_number": 5.32, "oxygen_bond_angstrom": 2.046, "share_of_its_oxygens_on_Si": 0.0, "share_of_its_oxygens_on_Hf": 0.7}, "V": {"effective_coordination_number": 3.85, "oxygen_bond_angstrom": 1.716, "share_of_its_oxygens_on_Si": 0.17, "share_of_its_oxygens_on_Hf": 0.67}}, "Si_O_Si_bridges": 44, "oxygens_on_one_Si": 8, "O_O_bonds": 0}, "structure_from_the_learned_potentials": {"cell_angstrom": [10.5, 10.5, 30.0], "elements": "Si Si Si O Si O Si O O O O Si Si Si Si O O Si O Si Si O O Si O Si O O Si O O Si O Si O Si Si O Si Si Si O O O O O O O O Si O O O O Si O O O O O O O O O O O O O O O O O O Hf Hf O O O O O O O O O Hf O O O O O O O O Hf O O O Hf O Hf O O Hf O Hf Hf Hf O O O Hf O O Hf Hf O O Hf O O Hf Hf O O O Hf Hf O O Hf Hf O Hf O O O O Hf Hf O O Hf O O V O V O O O O O V V O O V O O O O O O O O O Sn Sn O O V", "tags": "101111000111011101011101101001101000010001110000010101001001000001010111211112112111222122212111221211221122222222112222112121111211212112121221111111111111111111111111111", "positions_angstrom": [[4.853, 7.429, 13.572], [4.583, 10.281, 6.361], [4.508, 6.295, 10.681], [9.151, 0.772, 9.965], [0.764, 0.588, 13.58], [8.661, 3.809, 10.187], [7.96, 3.932, 8.747], [3.571, 0.845, 5.603], [2.392, 4.998, 7.865], [0.678, 2.86, 10.927], [5.73, 7.008, 9.859], [8.65, 5.953, 12.085], [2.43, 1.911, 6.12], [2.115, 2.08, 11.267], [4.816, 3.198, 10.637], [2.683, 1.059, 10.088], [4.439, 0.126, 7.964], [9.752, 3.522, 11.377], [9.932, 1.533, 7.62], [7.223, 3.335, 12.516], [9.468, 10.064, 11.054], [4.349, 6.713, 12.215], [4.771, 2.489, 9.142], [7.43, 6.714, 14.652], [6.162, 2.761, 11.412], [3.667, 1.329, 8.766], [3.109, 6.552, 9.948], [2.744, 3.464, 5.692], [8.448, 7.494, 6.918], [8.365, 6.978, 13.325], [1.837, 1.468, 12.73], [3.612, 7.319, 6.648], [10.047, 10.47, 18.22], [7.721, 10.218, 6.18], [0.664, 5.128, 6.0], [2.115, 6.365, 8.697], [6.062, 6.389, 8.387], [1.782, 9.919, 14.18], [2.249, 4.91, 6.241], [8.604, 1.15, 8.473], [9.87, 1.815, 6.016], [4.918, 4.772, 10.453], [10.354, 8.884, 10.356], [8.82, 6.749, 10.663], [9.361, 3.34, 5.678], [0.924, 1.578, 5.551], [7.606, 2.42, 8.288], [9.434, 7.773, 8.196], [8.337, 8.736, 5.878], [9.936, 7.455, 9.699], [4.711, 6.505, 7.527], [3.403, 3.046, 11.434], [7.852, 10.403, 7.792], [10.222, 0.058, 12.415], [9.651, 4.77, 6.422], [9.295, 4.494, 7.995], [0.673, 6.445, 9.418], [6.132, 10.405, 5.834], [3.072, 6.178, 5.592], [7.359, 4.951, 12.216], [4.128, 8.732, 6.062], [7.008, 7.414, 7.612], [8.808, 6.131, 6.088], [6.715, 4.896, 8.376], [2.352, 7.602, 7.658], [0.784, 7.588, 13.275], [8.712, 0.802, 5.436], [1.963, 2.441, 20.026], [2.51, 1.845, 7.747], [4.968, 10.317, 19.178], [8.017, 9.408, 11.333], [8.748, 2.688, 12.373], [8.627, 1.562, 24.49], [9.203, 6.81, 19.91], [3.52, 10.145, 20.518], [7.333, 6.944, 20.0], [2.076, 9.129, 16.65], [8.597, 3.313, 22.536], [6.242, 4.686, 17.15], [7.601, 7.832, 15.797], [0.942, 8.548, 24.564], [2.099, 8.631, 20.223], [3.037, 1.146, 16.547], [10.175, 8.711, 15.352], [4.751, 5.05, 23.02], [8.63, 8.554, 24.5], [8.594, 10.302, 22.544], [6.036, 1.102, 17.141], [5.871, 3.304, 22.724], [3.381, 1.555, 24.502], [8.6, 6.812, 22.534], [2.196, 4.98, 20.193], [0.627, 6.807, 22.734], [8.938, 10.433, 20.096], [5.074, 9.184, 16.756], [8.421, 5.513, 18.106], [3.383, 8.546, 24.49], [7.341, 6.804, 24.116], [9.864, 1.53, 20.911], [10.007, 5.058, 23.021], [4.366, 1.556, 20.973], [3.306, 5.056, 16.738], [7.336, 3.308, 24.116], [3.348, 6.784, 22.542], [3.617, 9.862, 15.444], [1.22, 8.965, 18.388], [10.007, 8.553, 23.033], [3.342, 10.307, 22.545], [3.342, 3.295, 22.536], [3.381, 5.041, 24.496], [10.008, 1.556, 23.028], [0.94, 1.556, 24.558], [0.938, 5.056, 24.554], [7.338, 10.306, 24.124], [3.35, 6.778, 20.27], [4.569, 5.152, 20.978], [0.619, 3.306, 22.738], [2.092, 10.302, 24.133], [6.192, 8.551, 24.548], [0.62, 10.303, 22.75], [8.111, 2.9, 20.42], [3.693, 3.409, 20.42], [6.186, 5.055, 24.545], [2.33, 0.205, 18.879], [8.628, 5.062, 24.487], [9.726, 1.78, 16.652], [0.587, 3.754, 19.498], [5.516, 0.116, 11.382], [9.818, 4.954, 20.705], [2.09, 6.798, 24.127], [8.803, 8.981, 16.835], [6.542, 3.912, 19.885], [4.75, 1.555, 23.026], [1.038, 2.404, 17.649], [6.188, 1.561, 24.549], [3.637, 8.044, 14.445], [4.51, 8.476, 20.979], [4.759, 8.55, 23.023], [6.731, 1.358, 15.088], [5.866, 10.305, 22.739], [9.671, 8.619, 20.782], [2.091, 3.302, 24.125], [5.873, 6.8, 22.725], [2.237, 7.099, 18.351], [1.138, 8.157, 14.7], [1.308, 6.601, 15.692], [6.624, 9.929, 12.295], [4.949, 0.58, 14.7], [7.563, 9.483, 18.457], [5.843, 6.418, 14.392], [8.058, 5.328, 15.25], [6.665, 3.028, 13.983], [2.556, 1.732, 18.02], [8.364, 4.428, 16.676], [7.38, 0.439, 13.448], [9.97, 4.97, 12.117], [5.954, 10.109, 17.883], [7.861, 2.696, 16.409], [9.963, 7.826, 18.217], [3.872, 2.919, 18.353], [4.678, 6.625, 18.845], [9.267, 2.932, 18.78], [0.109, 1.338, 14.874], [8.383, 0.289, 16.062], [0.778, 5.001, 17.955], [7.378, 1.119, 20.215], [4.749, 3.585, 16.379], [6.34, 5.626, 18.91], [9.896, 3.885, 16.297], [5.9, 8.595, 13.181], [1.931, 5.918, 17.12]]}, "structure_after_r2SCAN": {"cell_angstrom": [10.5, 10.5, 30.0], "elements": "Si Si Si O Si O Si O O O O Si Si Si Si O O Si O Si Si O O Si O Si O O Si O O Si O Si O Si Si O Si Si Si O O O O O O O O Si O O O O Si O O O O O O O O O O O O O O O O O O Hf Hf O O O O O O O O O Hf O O O O O O O O Hf O O O Hf O Hf O O Hf O Hf Hf Hf O O O Hf O O Hf Hf O O Hf O O Hf Hf O O O Hf Hf O O Hf Hf O Hf O O O O Hf Hf O O Hf O O V O V O O O O O V V O O V O O O O O O O O O Sn Sn O O V", "tags": "101111000111011101011101101001101000010001110000010101001001000001010111211112112111222122212111221211221122222222112222112121111211212112121221111111111111111111111111111", "positions_angstrom": [[4.814, 7.437, 13.474], [4.583, 10.281, 6.361], [4.494, 6.253, 10.652], [9.152, 0.728, 9.962], [0.798, 0.426, 13.463], [8.684, 3.778, 10.179], [7.96, 3.932, 8.747], [3.571, 0.845, 5.603], [2.392, 4.998, 7.865], [0.724, 2.855, 10.904], [5.728, 6.988, 9.876], [8.652, 5.903, 11.984], [2.43, 1.911, 6.12], [2.138, 2.058, 11.244], [4.838, 3.164, 10.635], [2.7, 1.031, 10.087], [4.439, 0.126, 7.964], [9.794, 3.5, 11.346], [9.932, 1.533, 7.62], [7.271, 3.27, 12.469], [9.485, 9.971, 10.967], [4.294, 6.661, 12.185], [4.771, 2.489, 9.142], [7.472, 6.555, 14.485], [6.194, 2.706, 11.38], [3.667, 1.329, 8.766], [3.1, 6.543, 9.947], [2.744, 3.464, 5.692], [8.448, 7.494, 6.918], [8.346, 6.987, 13.171], [1.821, 1.407, 12.686], [3.612, 7.319, 6.648], [10.112, 10.105, 18.0], [7.721, 10.218, 6.18], [0.664, 5.128, 6.0], [2.115, 6.365, 8.697], [6.062, 6.389, 8.387], [1.888, 9.797, 14.028], [2.249, 4.91, 6.241], [8.604, 1.15, 8.473], [9.87, 1.815, 6.016], [4.916, 4.737, 10.452], [10.412, 8.806, 10.326], [8.801, 6.675, 10.562], [9.361, 3.34, 5.678], [0.924, 1.578, 5.551], [7.606, 2.42, 8.288], [9.434, 7.773, 8.196], [8.337, 8.736, 5.878], [9.951, 7.396, 9.656], [4.711, 6.505, 7.527], [3.452, 2.979, 11.476], [7.852, 10.403, 7.792], [10.206, -0.078, 12.358], [9.651, 4.77, 6.422], [9.295, 4.494, 7.995], [0.672, 6.383, 9.407], [6.132, 10.405, 5.834], [3.072, 6.178, 5.592], [7.369, 4.893, 12.17], [4.128, 8.732, 6.062], [7.008, 7.414, 7.612], [8.808, 6.131, 6.088], [6.715, 4.896, 8.376], [2.352, 7.602, 7.658], [0.849, 7.518, 13.171], [8.712, 0.802, 5.436], [1.903, 2.219, 19.695], [2.51, 1.845, 7.747], [4.873, 9.845, 18.7], [8.046, 9.24, 11.195], [8.811, 2.65, 12.347], [8.69, 1.164, 24.248], [9.161, 6.525, 19.861], [3.617, 9.724, 20.283], [7.315, 6.586, 19.558], [2.473, 9.108, 16.556], [8.659, 2.915, 22.294], [6.185, 4.007, 16.744], [7.746, 7.499, 15.741], [1.005, 8.15, 24.322], [2.197, 8.191, 19.889], [3.257, 1.161, 16.556], [10.621, 8.389, 15.603], [4.814, 4.652, 22.778], [8.693, 8.156, 24.258], [8.657, 9.903, 22.302], [6.138, 1.129, 17.087], [5.934, 2.905, 22.482], [3.444, 1.156, 24.26], [8.662, 6.414, 22.293], [2.226, 4.718, 19.899], [0.689, 6.408, 22.493], [8.954, 10.073, 19.957], [5.461, 9.263, 16.179], [8.37, 5.071, 17.681], [3.445, 8.147, 24.248], [7.403, 6.405, 23.875], [9.925, 1.119, 20.678], [10.07, 4.66, 22.78], [4.342, 1.156, 20.687], [3.401, 4.251, 16.198], [7.398, 2.91, 23.874], [3.41, 6.386, 22.3], [3.697, 9.927, 15.262], [1.33, 8.528, 18.082], [10.07, 8.155, 22.791], [3.404, 9.909, 22.304], [3.405, 2.896, 22.295], [3.443, 4.643, 24.254], [10.07, 1.158, 22.787], [1.003, 1.158, 24.317], [1.0, 4.658, 24.312], [7.401, 9.907, 23.882], [3.499, 6.397, 19.939], [4.643, 4.766, 20.706], [0.682, 2.908, 22.496], [2.154, 9.903, 23.892], [6.254, 8.153, 24.306], [0.683, 9.905, 22.508], [8.226, 2.544, 20.2], [3.7, 3.092, 20.251], [6.249, 4.656, 24.304], [2.222, -0.108, 18.808], [8.69, 4.664, 24.245], [9.735, 1.38, 16.565], [0.612, 3.647, 19.085], [5.624, 0.047, 10.877], [9.843, 4.601, 20.401], [2.153, 6.4, 23.885], [8.942, 8.643, 16.737], [6.718, 3.587, 19.631], [4.813, 1.157, 22.784], [1.069, 2.066, 17.372], [6.251, 1.163, 24.307], [3.577, 7.982, 14.389], [4.618, 8.072, 20.69], [4.821, 8.151, 22.782], [6.889, 1.14, 14.863], [5.929, 9.906, 22.498], [9.698, 8.277, 20.645], [2.154, 2.904, 23.883], [5.935, 6.402, 22.484], [2.448, 6.749, 17.873], [1.464, 7.952, 14.547], [1.759, 6.254, 15.292], [6.562, 9.815, 11.925], [4.809, 1.177, 14.824], [7.593, 9.245, 18.264], [5.869, 6.497, 14.251], [8.064, 5.084, 14.87], [6.755, 2.896, 13.936], [2.416, 1.427, 18.088], [8.37, 4.086, 16.23], [7.208, 0.398, 13.074], [9.99, 4.957, 12.077], [6.097, 9.974, 17.604], [8.018, 2.3, 16.085], [10.024, 7.425, 18.171], [3.911, 2.607, 18.3], [4.731, 6.063, 18.436], [9.383, 2.558, 18.534], [0.137, 1.051, 14.795], [8.376, -0.106, 15.877], [0.978, 4.706, 17.476], [7.416, 0.788, 20.017], [4.724, 2.66, 16.432], [6.426, 5.133, 18.468], [9.93, 3.608, 16.018], [5.579, 8.802, 13.04], [2.278, 5.466, 16.691]]}, "run_times": ["melt and quench of 2 cells with the learned potential PET-MAD, 64 runs (171 atoms): 2,137 to 6,844 s each on 4 vCPUs (AMD EPYC, Intel Xeon).", "r²SCAN relaxation, 128 runs (171 atoms): 112 to 1,856 s each on 16 vCPUs (AMD EPYC, Intel Xeon).", "HSE06 single point, 4 runs (171 atoms): 634 to 1,281 s each on 16 vCPUs (AMD EPYC, Intel Xeon)."]}